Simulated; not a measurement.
{"formula": "BaAu5Sn2", "space_group": "Immm", "property": "optical response and colour of a metal", "method": {"name": "r²SCAN", "program": "dft", "known_error": "In our tests on 21 metals, its reflectance near 633 nm missed the measured one by 4 percentage points in the median, but by 19 to 28 in copper, TiN and AuAl₂, and in an earlier test by 38 in VN."}, "notes": ["The spectrum is that of independent particles, without local fields or spin–orbit coupling. The free electrons' damping isn't calculated, but taken as 0.1 eV. The transitions between bands are smeared by 0.1 eV, and their lifetimes, which would smooth peaks and dips, are left out.", "A reflectance is a flat surface's at normal incidence, and the colour is that of its mirror reflection in daylight. They and ε are means over polarisations. The film is free-standing and has that mean ε, and the sunlight is AM1.5G. The sphere is far smaller than the wavelength, and a value for a range is a mean over photon energy.", "r²SCAN puts the filled d bands of Au too high, so any transitions from them begin too low, in a true metal by some tenths of an eV.", "The lowest plasmon is taken as the first energy at which ε₁ rises through zero with an ε₂ under 2, or under 5 if that zero is sharp. The strongest peak of energy loss can lie far higher. Over 8 eV ε₁ often grazes zero, so the plasmon can be many eV wide, and another zero could have counted. Its energy hasn't been tested against measurement."], "caution": "The crystal's structure or ground state is in some doubt; see the notes after the results.", "structure": {"cell": {"a": 4.589, "b": 7.356, "c": 11.157}, "sites": [["Ba", "2a", 0, 0, 0], ["Au", "2d", 0.5, 0, 0.5], ["Au", "8l", 0, 0.1887, 0.3712], ["Sn", "4j", 0.5, 0, 0.2555]], "relaxed_in": "r²SCAN", "starting_structure": "a calculated one from the Alexandria database"}, "values": {"unscreened_plasma_energy_of_free_electrons_eV": 4.64, "least_unscreened_plasma_energy_over_polarisations_eV": 4.21, "polarisation_of_plasmon_and_onset": "along b", "lowest_plasmon_eV": 11.26, "interband_onset_eV": null, "reflectance_percent": {"450 nm": 55, "550 nm": 61, "633 nm": 62, "650 nm": 61}, "permittivity_at_633_nm": {"ε1": -5.4, "ε2": 23}, "interband_ε2": {"0.5 eV": 73, "0.75 eV": 47, "1 eV": 22, "1.25 eV": 17, "1.5 eV": 19, "2 eV": 21, "3 eV": 8.5, "5 eV": 5.6}, "plasmonic_quality_−ε1/ε2_at_633_nm": 0.24, "colour_CIELAB": {"L*": 82, "a*": -2, "b*": 5, "C*": 6}, "sunlight_absorbed_by_an_opaque_piece_percent": 38, "daylight_through_a_10_nm_film_percent": 24, "width_of_hyperbolic_range_eV": 0.0, "absorption_of_a_small_sphere_in_water_um2_per_um3": {"400 to 700 nm": 21, "700 to 1350 nm": 6.0}, "mean_interband_ε2_from_800_to_2500_nm": 32}, "ground_state": {"method": "r²SCAN", "program": "dft", "energy_above_hull_meV_per_atom": 25, "magnetic_order": "none"}, "notes_on_the_results": {"notes": ["The free electrons' plasma energy is 4.64 eV (4.6 along a, 5.1 along b and 4.2 along c). The plasmon is given for light polarised along b, where the crystal conducts best. That polarisation's ε₁ first rises through zero at 3.70 eV, but with an ε₂ of 6.5 that is too damped to count as a plasmon. The lowest zero that is sharp, or has little loss, is the plasmon at 11.26 eV.", "Up to 8 eV, the mean ε₂ of the transitions between bands has a local peak of 24 at 1.8 eV. For light polarised along b, the ε₂ of the transitions between bands is already over 1 at 0.3 eV, the lowest energy that is looked at, so no onset is given. A clear window, in which it stays under 1 just above the plasmon, is looked for only where the plasmon lies under 5 eV.", "At 633 nm, depending on the polarisation, it reflects 61% along a, 66% along b and 60% along c, a contrast of 6 points.", "The absorption of a small sphere of it in water has no strong, clear peak between 0.5 and 5 eV, but rises to 88 μm² per μm³ by 5 eV. The sphere's plasmon needs ε₁ near −3.5 and a small ε₂.", "From 1.25 eV to 1.91 eV, ε₁ is negative for one polarisation and positive for another, and that is the widest of several such stretches. But to count as hyperbolic it has to be larger in size than ε₂ in both, and no such range is 0.05 eV wide. Within that stretch it comes nearest at 1.49 eV, where ε is 5.0 + 18i along a, −9.9 + 19i along b and 6.9 + 21i along c.", "The remaining notes are on the crystal's structure and ground state.", "The crystal lies 25 meV per atom above another structure of this formula, one built by analogy with a form of BaAu₅Ge₂, in space group Pnma."]}, "run_times": {"this_property": ["r²SCAN single point with independent-particle optics (8 atoms, 320 k-points, 80-point k-mesh for the optics, 126 bands, k·p interpolation between the k-points): 75 s on 4 vCPUs (AMD EPYC)."]}}